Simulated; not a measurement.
{"formula": "Ac2Hg3O6", "space_group": "C2/m", "property": "band gap", "method": {"name": "HSE06, without phonons or spin–orbit coupling, but for the values that name the coupling", "program": "dft", "known_error": "In our tests on 150 semiconductors to which it gave 1 to 4 eV, HSE06 missed the measured gap by 0.3 eV on average, and was up to about 1 eV too narrow in ionic ones."}, "notes": ["The change that spin–orbit coupling makes to the gap is from HSE06 made self-consistent with it.", "Coordinates of k are in the reciprocal axes of the conventional cell."], "values": {"band_gap_eV": 3.77, "gap_type": "indirect", "valence_top_at": "zone-boundary point k = (0.5, 0.5, 0)", "conduction_bottom_at": "Γ", "least_direct_gap_eV": 3.89, "least_direct_gap_at": "Γ", "band_gap_with_spin_orbit_eV": 3.74, "least_direct_gap_with_spin_orbit_eV": 3.92}, "structure": {"cell": {"a": 15.284, "b": 4.09, "c": 6.743, "beta": 92.5}, "sites": [["Hg", "2a", 0, 0, 0], ["Hg", "4i", 0.3303, 0, 0.9136], ["Ac", "4i", 0.1335, 0, 0.5641], ["O", "4i", 0.0188, 0, 0.2916], ["O", "4i", 0.3073, 0, 0.6217], ["O", "4i", 0.3474, 0, 0.205]], "relaxed_in": "r²SCAN", "starting_structure": "a calculated one from the Alexandria database"}, "ground_state": {"method": "r²SCAN", "program": "dft", "energy_above_hull_meV_per_atom": 0, "band_gap_eV": 2.69, "band_gap_with_spin_orbit_eV": 2.68, "magnetic_order": "none"}, "run_times": {"this_property": ["HSE06 single point with band energies, 2 runs (11 atoms): 10 s (25 k-points, bands at 1 k-point) and 19 s (48 k-points, bands at 2 k-points) on 16 vCPUs (AMD EPYC).", "HSE06+SOC single point with band energies (11 atoms, 25 k-points, bands at 1 k-point): 5.5 min on 32 vCPUs (Intel Xeon).", "Together these used 3.0 vCPU-hours."]}}